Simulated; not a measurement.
{"formula": "CaMgSiO4", "space_group": "Pnma", "property": "relaxed structure and ground state", "method": {"name": "r²SCAN+D3", "program": "dft", "in_general": "The crystal is relaxed with density functional theory in a plane-wave PAW code, using r²SCAN+D3, with spin. That is r²SCAN, a meta-GGA functional, with the D3(BJ) correction for dispersion forces. DFT starts from a learned potential's guess (PET-MAD or PET-OMat) where that lies near the starting structure, and from the starting structure too where the guess goes far. A few collinear magnetic orders are tried wherever a moment survives, and the relaxation keeps the starting symmetry unless such an order lowers it. All this is at 0 K, for perfectly ordered crystals, without zero-point energy, spin–orbit coupling or a Hubbard U. D3 adds an attraction between pairs of atoms, whose strength goes by their elements and their numbers of neighbours. It is used with Becke–Johnson damping and without its three-body term. D4 has one, but its pair terms differ too, since they depend on charges and have other fitted numbers. In the binding between layers, chains or molecules, that difference outweighed the triples in about half of 38 crystals that we compared. For some elements the pairs' strength can change abruptly with the number of neighbours, which put steps of up to 75 meV per atom in the energies of their measured crystals as we scaled the cells. Such steps turned up with Cr, Mn, Fe, Co, Ni, Ge, Mo, Tc, Ru, Pd, In, Sn, W, Re, Tl and Pb, though seldom with some of them."}, "values": {"volume_Å3_per_atom": 11.99, "density_g_per_cm3": 3.1, "formation_energy_eV_per_atom": -3.262, "band_gap_eV": 5.53, "least_direct_gap_eV": 5.53, "magnetic_order": "none"}, "structure": {"cell": {"a": 11.031, "b": 6.342, "c": 4.799}, "sites": [["Ca", "4c", 0.2239, 0.25, 0.4767], ["Mg", "4a", 0, 0, 0], ["Si", "4c", 0.4194, 0.25, 0.9111], ["O", "4c", 0.0525, 0.25, 0.7479], ["O", "4c", 0.4233, 0.25, 0.2477], ["O", "8d", 0.1471, 0.5444, 0.2721]], "relaxed_in": "r²SCAN+D3", "starting_structure": "a measured one from the Crystallography Open Database", "before_relaxation": {"space_group": "Pnma", "cell": {"a": 11.11, "b": 6.389, "c": 4.828}, "sites": [["Ca", "4c", 0.2232, 0.25, 0.4775], ["Mg", "4a", 0, 0, 0], ["Si", "4c", 0.4184, 0.25, 0.911], ["O", "4c", 0.051, 0.25, 0.746], ["O", "4c", 0.4223, 0.25, 0.2457], ["O", "8d", 0.1475, 0.5457, 0.2733]]}}, "measured": ["Measured at an unlisted temperature: a = 11.110 Å, b = 6.389 Å and c = 4.828 Å (Pilati et al., Acta Crystallographica B, 1995; COD 2101344). The relaxed volume is 2.0% smaller. In the measured cell, the relaxed fractional coordinates put every atom within 0.02 Å of its measured place."], "notes_on_the_results": {"notes": ["Relaxed CaMgSiO₄: space group Pnma, 28 atoms in the primitive cell, 11.99 Å³ per atom, 3.10 g/cm³", "Neighbours: Ca has 6 O at 2.27 to 2.46 Å [CaO₆ octahedron, angles 66 to 110°]. Mg has 6 O (2 at 2.08, 2 at 2.10 and 2 at 2.17 Å) [MgO₆ octahedron, angles 76 to 104°]. Si has 4 O (1 at 1.62, 2 at 1.64 and 1 at 1.65 Å) [SiO₄ tetrahedron, angles 102 to 116°]. O1 has 1 Si at 1.65 Å, 2 Mg at 2.08 Å and 1 Ca at 2.30 Å. O2 has 1 Si at 1.62 Å, 2 Mg at 2.17 Å and 1 Ca at 2.46 Å. O3 has 1 Si at 1.64 Å, 1 Mg at 2.10 Å and 2 Ca at 2.27 and 2.39 Å. The shortest Mg–Si distance is 2.68 Å, Ca–Si 3.00 Å, Mg–Mg 3.17 Å, Ca–Mg 3.43 Å and Si–Si 3.73 Å.", "Formation energy: −3.262 eV per atom, from fcc Ca (space group Fm-3m), hcp Mg (space group P6_3/mmc), Si (space group Fd-3m) and O₂ molecules.", "Magnetism: no moments survive from a start with parallel spins.", "Band gap (r²SCAN+D3): 5.53 eV, direct, at Γ."]}, "run_times": {"this_calculation": ["r²SCAN+D3 single point (28 atoms, 24 k-points, spin-polarised): 37 s on 4 vCPUs (Intel Xeon).", "r²SCAN+D3 single point (28 atoms, 120 k-points): 7 s on 16 vCPUs (AMD EPYC).", "r²SCAN+D3 relaxation (28 atoms, 24 k-points, 5 steps): 10 s on 16 vCPUs (AMD EPYC).", "r²SCAN+D3 single point with band energies (28 atoms, 24 k-points, bands at 67 k-points): 13 s on 16 vCPUs (AMD EPYC).", "r²SCAN+D3 single point with band energies (28 atoms, 24 k-points, bands at 4 k-points): 17 s on 4 vCPUs (Intel Xeon).", "s-dftd3, D3 dispersion energies at several volumes (28 atoms): 1 s on 4 vCPUs (Intel Xeon).", "Together these used 12 vCPU-minutes."]}}